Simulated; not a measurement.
{"formula": "Ca3Ge", "space_group": "Cmcm", "property": "orbital make-up of the electronic states", "method": {"name": "r²SCAN, with Löwdin's projections of the states", "program": "our DFT code", "known_error": "In our tests on 61 crystals, our DFT code and VASP agreed within 0.05 eV on a centre and 1 point on a share nine times in ten, but another choice of orbitals often changes a share by 10 to 60% of itself, and typically moves a centre by 0.1 eV, or by 0.3 for an early metal's d and 0.7 for a metal's p."}, "notes": ["Our DFT code projects the states on free atoms' orbitals, made orthogonal by Löwdin's method, and our own script averages over energy, so counts and shares are approximate.", "A shell's centre is the mean energy of the middle 80% of its filled states, over all its element's atoms, and its marks are the means around their 10% and 90% points. Its count includes its share of the bonds, so a formally empty shell has one too.", "Energies are from the Fermi level, and states are counted down to −17 eV. A shell may have gaps between its marks, so its centre is a mean and needn't be a level. Weight in a distant band can pull a mark far out, and the centre too.", "Densities of states are of both spins, and are converged to about 5%, except beside narrow peaks and in dips. Those at the Fermi level are averaged over about 0.1 eV, so beside a steep edge they take in its tail.", "The rest of the states lies in shells that aren't named, such as most elements' outer s, or in no orbital, as between the atoms. Most metals' empty p shells aren't projected on, so their neighbours' counts and shares take in part of that weight.", "The empty d shell of Ca is projected on for the shares, and not for the counts.", "The d shell of Ca is wide enough to take in part of the neighbours' states, so its weight at the Fermi level can be too high."], "structure": {"cell": {"a": 4.4, "b": 12.833, "c": 9.259}, "sites": [["Ca", "4c", 0, 0.0753, 0.25], ["Ca", "8f", 0, 0.3499, 0.0654], ["Ge", "4c", 0, 0.7449, 0.25]], "relaxed_in": "r²SCAN", "starting_structure": "a calculated one from the Alexandria database"}, "values": {"filled_shells": {"Ge 4s": {"electrons_per_atom": 1.8, "centre_eV": -7.92, "lower_mark_eV": -8.2, "upper_mark_eV": -5.7}, "Ge 4p": {"electrons_per_atom": 4.5, "centre_eV": -1.6, "lower_mark_eV": -2.8, "upper_mark_eV": -0.5}}, "states_at_the_fermi_level_per_eV_per_atom": 0.21, "mean_states_per_eV_per_atom_in_ranges_from_the_fermi_level": {"−1.5 to 0 eV": 0.63, "−0.3 to 0 eV": 0.29, "0 to 0.3 eV": 0.24, "0 to 1.5 eV": 0.85}, "shares_at_the_fermi_level_percent": {"Ca 3d": 55, "Ge 4p": 19, "the rest": 26}, "states_at_the_fermi_level_per_eV_per_atom_of_its_element": {"Ca 3d": 0.15, "Ge 4s": 0.004, "Ge 4p": 0.15}}, "ground_state": {"method": "r²SCAN", "program": "our DFT code", "energy_above_hull_meV_per_atom": null, "magnetic_order": "ferrimagnetic"}, "notes_on_the_results": {"notes": ["Within 1.5 eV of the Fermi level the density of states, per eV and atom and averaged over about 0.1 eV, is highest (1.36) at +0.75 eV. Within 1.5 eV of the Fermi level it is lowest (0.19) at +0.05 eV.", "The remaining notes are on the crystal's structure and ground state.", "The spin density's absolute value adds up to 0.98 μB per formula unit, and the moments within atomic spheres, without their signs, to 0.06. Before it's relaxed, this state lies 15.7 meV per atom below the one without spin. DFT often gives a metal weak moments that the real one lacks, so this one's may not be real.", "The energy above the hull has no value, since the competing phases weren't searched for spins that no one atom holds, which could lower them too. The crystal's state without spin lies at least 81 meV per atom above the hull, by our list of measured and predicted phases in the same method, and perhaps much more."]}, "run_times": {"this_property": ["Our DFT code, r²SCAN single point with density of states, 2 runs (8 atoms, 324 k-points, 1,792-point k-mesh for the density of states, spin-polarised): 3.7 to 8.8 min each on 4 vCPUs (Intel Xeon).", "Our DFT code, r²SCAN single point with density of states, 2 runs (8 atoms, 324 k-points, 1,792-point k-mesh for the density of states, spin-polarised): 3.2 to 5.9 min each on 16 vCPUs (Intel Xeon).", "Together these used 3.3 vCPU-hours.", "Of these, the runs added for the analysis of the shells (methods run: r²SCAN) used 87 vCPU-minutes.", "Of these, the runs added for the analysis of the Fermi level (methods run: r²SCAN) used 1.8 vCPU-hours.", "A calculation may also rest on runs that weren't added for it."]}}